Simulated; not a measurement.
{"formula": "TcO3Cl", "space_group": "P2_1/c", "property": "relaxed structure and formation energy", "method": {"name": "r²SCAN+rVV10", "program": "dft", "known_error": "On crystals of molecules or chains in our tests, it missed measured formation enthalpies by 0.07 eV per atom and volumes by 3% on average. Its competing phases and elements may have used any of our builds. Put on one zero, their energies agreed within 0.13 meV per atom in nine of ten, but about one magnetic run in fifty ended in another state."}, "notes": ["A learned potential took the relaxation's first steps, and DFT finished it. No distortion of lower symmetry was looked for, except any that an order of spins or orbitals brings, so the crystal may be unstable against one.", "The hull is built from a list of measured and predicted phases of these elements, in the same method. Most of those were relaxed by a learned potential and then loosely by DFT, which in a few left the potential's cell as it was.", "In our tests the cohesive energies of 22 transition metals missed by 0.4 eV per atom on average, and a compound carries its elements' errors in proportion.", "The density takes Tc's mass number as 98.", "The cohesive energy is relative to free atoms, and not to free molecules.", "A label such as O1 counts that element's sites, in the structure's order.", "The formation energy is relative to hcp Tc, O₂ molecules and Cl₂ molecules.", "Our list of phases has no other structure of this formula, so none was compared.", "Technetium has no stable isotope, so this crystal is radioactive.", "In a crystal of molecules, the gap in r²SCAN+rVV10 was typically 35 to 45% narrower than by G₀W₀ in our tests."], "values": {"formation_energy_eV_per_atom": -1.27, "energy_above_hull_meV_per_atom": 0, "cohesive_energy_eV_per_atom": 4.57, "band_gap_eV": 3.33, "gap_is_direct": false, "least_direct_gap_eV": 3.4, "density_g_per_cm3": 3.36, "volume_Å3_per_atom": 17.91, "magnetic_order": "none", "dimensions_of_bonding": 0, "is_polar": false, "nearest_neighbours_Å": {"Tc–O": 1.68, "Tc–Cl": 2.22}, "neighbours": {"Tc": "3 O at 1.68 Å and 1 Cl at 2.22 Å [TcO₃Cl tetrahedron]", "O1": "1 Tc at 1.68 Å", "O2": "1 Tc at 1.68 Å", "O3": "1 Tc at 1.68 Å", "Cl": "1 Tc at 2.22 Å"}, "lowest_mixture_of_other_formulas": [{"formula": "Tc2O7", "space_group": "Pbca", "share_of_atoms": 0.6, "formation_energy_eV_per_atom": -1.387, "structure_is_from": "the Materials Project"}, {"formula": "Tc2O4Cl5", "space_group": "P-1", "share_of_atoms": 0.367, "formation_energy_eV_per_atom": -1.124, "structure_is_by_analogy": true}, {"formula": "Cl2", "space_group": "Cmce", "share_of_atoms": 0.033, "formation_energy_eV_per_atom": -0.207, "structure_is_from": "the Materials Project"}], "energy_above_that_mixture_meV_per_atom": -19}, "structure": {"cell": {"a": 5.552, "b": 8.701, "c": 8.847, "beta": 123.05}, "sites": [["Tc", "4e", 0.0781, 0.2229, 0.274], ["O", "4e", 0.0782, 0.1598, 0.4538], ["O", "4e", 0.2096, 0.0974, 0.8189], ["O", "4e", 0.2627, 0.7294, 0.4042], ["Cl", "4e", 0.3497, 0.0666, 0.2292]], "relaxed_in": "r²SCAN+rVV10", "before_relaxation": {"source": "a guess, made by putting other elements into another crystal's structure, and relaxing or resizing it with learned potentials", "space_group": "P2_1/c", "cell": {"a": 5.726, "b": 9.218, "c": 9.283, "beta": 123.27}, "sites": [["Tc", "4e", 0.0676, 0.2293, 0.2587], ["O", "4e", 0.0658, 0.195, 0.436], ["O", "4e", 0.1714, 0.0982, 0.7699], ["O", "4e", 0.2612, 0.7123, 0.4134], ["Cl", "4e", 0.3553, 0.0744, 0.2479]]}}, "notes_on_the_results": {"notes": ["The strongest bonds, judged by their lengths, form separate TcO₃Cl groups, and the shortest contact between those is O–O at 2.84 Å.", "No moments survive from a start with parallel spins.", "The band gap is indirect, from the zone-boundary point k = (0.5, 0, 0) to Γ. The least direct gap lies at a point near k = (0.07, 0, −0.05). Here k is in the reciprocal axes of the conventional cell."]}, "run_times": {"relaxation_and_ground_state": ["The learned potential PET-MAD, first guess at the structure, which DFT may not use (20 atoms): 28 s on 4 vCPUs (Intel Xeon).", "r²SCAN+rVV10 single point (20 atoms, 24 k-points, spin-polarised): 11 s on 16 vCPUs (Intel Xeon).", "r²SCAN+rVV10 relaxation, 3 runs (20 atoms): from 7 s (24 k-points, 2 steps) to 34 s (24 k-points, 11 steps) on 16 vCPUs (Intel Xeon), summing to 55 s.", "r²SCAN+rVV10 single point with band energies, 3 runs (20 atoms, 24 k-points): from 7 s (bands at 20 k-points) to 12 s (bands at 74 k-points) on 16 vCPUs, summing to 27 s.", "Together these used 27 vCPU-minutes."]}}